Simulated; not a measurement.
{"formula": "Sr2RhPt3", "space_group": "R-3m", "property": "optical response and colour of a metal", "method": {"name": "r²SCAN", "program": "dft", "known_error": "In our tests on 21 metals, its reflectance near 633 nm missed the measured one by 4 percentage points in the median, but by 19 to 28 in copper, TiN and AuAl₂, and in an earlier test by 38 in VN."}, "notes": ["The spectrum is that of independent particles, without local fields or spin–orbit coupling. The free electrons' damping isn't calculated, but taken as 0.1 eV. The transitions between bands are smeared by 0.1 eV, and their lifetimes, which would smooth peaks and dips, are left out.", "A reflectance is a flat surface's at normal incidence, and the colour is that of its mirror reflection in daylight. They and ε are means over polarisations. The film is free-standing and has that mean ε, and the sunlight is AM1.5G. The sphere is far smaller than the wavelength, and a value for a range is a mean over photon energy.", "The lowest plasmon is taken as the first energy at which ε₁ rises through zero with an ε₂ under 2, or under 5 if that zero is sharp. The strongest peak of energy loss can lie far higher. Over 8 eV ε₁ often grazes zero, so the plasmon can be many eV wide, and another zero could have counted. Its energy hasn't been tested against measurement."], "structure": {"cell": {"a": 5.497, "c": 13.478}, "sites": [["Sr", "6c", 0, 0, 0.3744], ["Rh", "3a", 0, 0, 0], ["Pt", "9d", 0.5, 0, 0.5]], "relaxed_in": "r²SCAN", "starting_structure": "a guess, made by putting other elements into another crystal's structure, and relaxing or resizing it with learned potentials"}, "values": {"unscreened_plasma_energy_of_free_electrons_eV": 4.01, "polarisation_of_plasmon_and_onset": "none, as they are those of the mean ε", "lowest_plasmon_eV": 22.06, "interband_onset_eV": null, "reflectance_percent": {"450 nm": 53, "550 nm": 61, "633 nm": 65, "650 nm": 66}, "permittivity_at_633_nm": {"ε1": -9.3, "ε2": 19}, "interband_ε2": {"0.5 eV": 56, "0.75 eV": 55, "1 eV": 31, "1.25 eV": 30, "1.5 eV": 34, "2 eV": 18, "3 eV": 8.6, "5 eV": 6.4}, "plasmonic_quality_−ε1/ε2_at_633_nm": 0.49, "colour_CIELAB": {"L*": 83, "a*": -2, "b*": 8, "C*": 8}, "sunlight_absorbed_by_an_opaque_piece_percent": 38, "daylight_through_a_10_nm_film_percent": 26, "width_of_hyperbolic_range_eV": 0.0, "absorption_of_a_small_sphere_in_water_um2_per_um3": {"400 to 700 nm": 21, "700 to 1350 nm": 4.3}, "mean_interband_ε2_from_800_to_2500_nm": 41}, "ground_state": {"method": "r²SCAN", "program": "dft", "energy_above_hull_meV_per_atom": 0, "magnetic_order": "none"}, "notes_on_the_results": {"notes": ["The mean ε₁ first rises through zero at 1.18 eV, but with an ε₂ of 31 that is too damped to count as a plasmon. The lowest zero that is sharp, or has little loss, is the plasmon at 22.06 eV.", "Up to 8 eV, the mean ε₂ of the transitions between bands has a local peak of 63 at 0.6 eV. It is already over 1 at 0.3 eV, the lowest energy that is looked at, so no onset is given. A clear window, in which it stays under 1 just above the plasmon, is looked for only where the plasmon lies under 5 eV.", "At 633 nm, depending on the polarisation, it reflects 61% across c and 71% along c, a contrast of 9 points by the unrounded values.", "The absorption of a small sphere of it in water has no strong, clear peak between 0.5 and 5 eV, but rises to 73 μm² per μm³ by 5 eV. The sphere's plasmon needs ε₁ near −3.5 and a small ε₂.", "From 5.58 eV to 6.56 eV, ε₁ is negative for one polarisation and positive for another, and that is the widest of several such stretches. But to count as hyperbolic it has to be larger in size than ε₂ in both, and no such range is 0.05 eV wide. Within that stretch it comes nearest at 5.86 eV, where ε is −0.84 + 4.1i across c and 0.82 + 4.0i along c."]}, "run_times": {"this_property": ["r²SCAN single point with independent-particle optics (6 atoms, 8×8×8 k-mesh, 111 bands, k·p interpolation between the k-points): 60 s on 4 vCPUs (AMD EPYC)."]}}